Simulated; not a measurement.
{"fragment": "OH", "formula": "HO", "face": "hexagonal MoSi₂(10-11)", "about": "Part of a network of reactions for the thermal atomic layer deposition of MoSi2 on itself. The slab was cut from the crystal at rev-vdW-DF2's lattice (a = 4.612, c = 6.600 Å), and is 6.8 Å thick, with its lowest 45% of atoms held and Si outermost. In rev-vdW-DF2 it had the lowest surface energy, by only 0.7%, of 24 endings of 6 low-index faces that aren't polar, each in its smallest cell, at chemical potentials midway between those of the film's equilibria with its two neighbouring solids. In rev-vdW-DF2's tests of this slab with Cl, CO and an adatom, a finer k-mesh than the energies' moved an energy of adsorption by up to 0.02 eV (1.5%), a wider cell (where the site was the same) by 0.02 eV (1.3%), and more held layers by 0.03 eV (2.0%), where the percentages are of those energies' mean size. The solid MoSi2 of a cycle's reactions is the usual form, against which this one's static energy is +0.028 eV an atom in rev-vdW-DF2. The film is taken to be this form of the crystal, though it may grow in another, or be amorphous.", "method": "Plane-wave PAW DFT. rev-vdW-DF2 made the structures and vibrations, from starts that learned potentials proposed, and r²SCAN+rVV10, optB88-vdW and RPBE are single points on those structures. optB88-vdW is close kin to rev-vdW-DF2, so their agreement shows little, and RPBE has no dispersion, so it binds large fragments too weakly. A star marks what is adsorbed. Each fragment is alone in its cell on a clean face, where a film that grows is crowded and rough. Energies are electronic, with no zero-point energy unless they say so. The slab is Mo18Si42, with its lowest 27 atoms held, in a cell of 1.07 nm² by 22.5 Å, with a dipole correction. Its k-mesh is 2×2 shifted for structures and 3×3 for energies, which are extrapolated from a Gaussian smearing of 0.2 eV. Each energy had a search for lower electronic states. rev-vdW-DF2's also tested for a magnet, and the other methods have spin only where it found one. Free molecules and solids were relaxed in rev-vdW-DF2 too, in cells and meshes of their own, and each method has one cutoff for them and the slab. Atoms count as bonded within 1.22 times the sum of their covalent radii plus 0.1 Å, and hollows of different stacking aren't told apart. Wavenumbers are with the slab held still, so by the reduced mass the stretch of a bond to one of its atoms is too low, by up to about half where that atom is much the lighter.", "search": "The learned potential PET-MAD relaxed 32 starts, which were made by docking it at random sites. It then tried 16 changes to the lowest. Another learned potential relaxed 48 more starts. DFT relaxed 4 of the proposed structures.", "known_errors": ["Against 9 binding energies of H, O and small molecules on Ru, Rh and Ir, derived from measurements, the mean absolute error was 0.33 eV (29% of the mean size) in rev-vdW-DF2, 0.49 (43%) in r²SCAN+rVV10, 0.33 (29%) in optB88-vdW and 0.29 (25%) in RPBE. In rev-vdW-DF2, all of them were too strong. RPBE's error is mostly that of NH₃ and two alkanes, which it binds too weakly or not at all. In rev-vdW-DF2, 7 differences between them of over 0.2 eV (0.61 on average) were 25% off, and 100% had the right sign. So rev-vdW-DF2 missed our pass mark (0.2 eV and 25%, with differences under 50% off and 85% right in sign). Trends between faces are barely tested. No measured case had a halogen, a precursor or a large ligand, or was on Mo or a compound.", "A random 75 early fragments were searched again, about three times as hard and from another seed. In rev-vdW-DF2 that found a state over 0.1 eV lower (3% of a mean formation energy) in 6 of them, by at most 0.8 eV. The larger ones among them had had about 50 to 65 starts on PET-MAD, where later ones have 112."], "formation_energy_eV": {"reaction": "H2O(g) → OH* + 0.5 H2(g)", "rev-vdW-DF2": -1.15, "r²SCAN+rVV10": -1.33, "optB88-vdW": -1.22, "RPBE": -0.69, "range": "0.64 eV, 58% of their mean size (0.18 eV without RPBE)", "signs": "agree"}, "in_rev-vdW-DF2": {"bonded": "O to 1 Mo and 1 Si", "bonds_to_the_slab_Å": {"O1–Si(s)": [1.75], "O1–Mo(s)": [2.31]}, "own_bonds_Å": {"O1–H2": 0.98}, "bader_charge_e": -0.8, "bader_charges_e": {"O1": -1.36, "H2": 0.56}, "work_function_eV": {"clean": 5.07, "with_it": 4.83}, "d_band_centre_of_the_bonded_atoms_when_clean_eV": -0.1, "largest_move_of_a_slab_atom_Å": 0.54, "wavenumbers_cm-1": "204 264 484 529 894 3518", "poses_and_their_eV_above_it_on_the_structures_mesh": [["O to 1 Mo and 1 Si", 0.0], ["O to 1 Mo and 1 Si", 0.03], ["O to 1 Si", 0.26]], "structure_Å": "O1 0.00 0.00 0.67; H2 0.58 -0.74 0.94; Mo(s) 1.00 0.95 -1.19; Si(s) -1.57 -0.54 0.11"}, "run_times": ["a search for a fragment's poses with the learned potential PET-MAD (62 atoms): 79 s on 16 vCPUs (AMD EPYC).", "relaxations with a learned potential, and not DFT (62 atoms): 5 s on one shared H100.", "rev-vdW-DF2 relaxation of a slab, 5 runs (60 to 62 atoms): 35 to 86 s each on 16 vCPUs (AMD EPYC, Intel Xeon).", "rev-vdW-DF2 single point on a slab, with a search for lower electronic states, 3 runs (60 to 62 atoms): 17 to 351 s each on 16 vCPUs (AMD EPYC, Intel Xeon).", "r²SCAN+rVV10 single point on a slab, with a search for lower electronic states, 2 runs (60 to 62 atoms): 61 to 80 s each on 16 vCPUs (AMD EPYC).", "optB88-vdW single point on a slab, with a search for lower electronic states, 2 runs (60 to 62 atoms): 26 to 101 s each on 16 vCPUs (AMD EPYC, Intel Xeon).", "RPBE single point on a slab, with a search for lower electronic states, 2 runs (60 to 62 atoms): 34 to 41 s each on 16 vCPUs (Intel Xeon).", "rev-vdW-DF2 force constants of an adsorbate by finite differences in the DFT code (62 atoms): 101 s on 16 vCPUs (AMD EPYC)."]}